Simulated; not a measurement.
{"formula": "SrInBi", "space_group": "Pnma", "property": "plasma frequency and Fermi velocity", "method": {"name": "r²SCAN+rVV10", "program": "The DFT code and BoltzTraP2 26.3.1", "known_error": "In our tests on 28 metals, its plasma frequencies missed the measured ones by 13% in the median and were mostly too high, most of all in the magnets Fe and FeSn, at 1.7 and 2.6 times the measured."}, "notes": ["BoltzTraP2 interpolated the bands from 1547 irreducible k-points. The sums over the Fermi surface are at 300 K, without spin–orbit coupling. The plasma frequency is Drude's, unscreened. All electrons are taken to have one mean free path λ, which isn't calculated. Correlations that make electrons heavier are left out."], "caution": "Some of these results are doubtful; see the notes after them.", "values": {"plasma_frequency_eV": 1.33, "rms_fermi_velocity_1e5_m_per_s": 3.6, "resistivity_times_mean_free_path_1e-16_ohm_m2": 113, "lowest_plasma_frequency_eV": 1.02, "highest_plasma_frequency_eV": 1.63, "resistivity_times_mean_free_path_along_best_axis_1e-16_ohm_m2": 76.8, "resistivity_times_mean_free_path_along_worst_axis_1e-16_ohm_m2": 183}, "structure": {"cell": {"a": 8.256, "b": 5.033, "c": 10.002}, "sites": [["Sr", "4c", 0.1431, 0.25, 0.1739], ["In", "4c", 0.4911, 0.25, 0.9328], ["Bi", "4c", 0.1426, 0.25, 0.835]], "relaxed_in": "r²SCAN+rVV10", "starting_structure": "a calculated one from the Alexandria database"}, "ground_state": {"method": "r²SCAN+rVV10", "program": "dft", "energy_above_hull_meV_per_atom": 15, "magnetic_order": "none"}, "notes_on_the_results": {"notes": ["The plasma frequency is 1.63 eV along b, 1.27 along c and 1.02 along a, with a root mean square of 1.33. On their own k-mesh, these sums have 0.18 states per eV and atom at the Fermi level.", "The resistivity times λ is 76.8 × 10⁻¹⁶ Ω m² along b, 123 along c and 183 along a, with a harmonic mean of 113.", "In this method it has few carriers, whose number rests on a slight overlap of the bands, so these figures are only rough.", "The remaining notes are on the crystal's structure and ground state.", "The ground state's bands, in r²SCAN+rVV10, touch or overlap only slightly, and that functional can close a real gap."]}, "run_times": {"this_property": ["r²SCAN+rVV10 single point with band energies, 9 runs (12 atoms, 108 k-points): from 10 s (bands at 45 k-points) to 2.0 min (bands at 1,547 k-points) on 16 vCPUs, summing to 5.5 min.", "BoltzTraP2, band interpolation and Boltzmann transport, 5 runs (12 atoms): from 3 s (6 bands, 45 irreducible k-points) to 20 s (6 bands, 1,547 irreducible k-points) on 4 vCPUs (AMD EPYC), summing to 36 s.", "Together these used 90 vCPU-minutes."]}}